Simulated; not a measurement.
{"formula": "AgGaSeS", "space_group": "I2_12_12_1", "property": "relaxed structure and formation energy", "method": {"name": "r²SCAN", "program": "dft", "known_error": "On compounds other than oxides and halides in our tests, it missed measured formation enthalpies by 0.06 eV per atom and volumes by 1.6% on average. Its competing phases and elements may have used one too. Put on one zero, their energies agreed within 0.13 meV per atom in nine of ten, but about one magnetic run in fifty ended in another state."}, "notes": ["A learned potential took the relaxation's first steps, and DFT finished it. No distortion of lower symmetry was looked for, except any that an order of spins or orbitals brings, so the crystal may be unstable against one.", "The hull is built from a list of measured and predicted phases of these elements, in the same method. Most of those were relaxed by a learned potential and then loosely by DFT, which in a few left the potential's cell as it was.", "In our tests the cohesive energies of 22 transition metals missed by 0.4 eV per atom on average, and a compound carries its elements' errors in proportion.", "The formation energy is relative to fcc Ag, α-Ga, trigonal Se and orthorhombic S₈.", "The relaxed crystal is itself among the listed phases, one from the Materials Project.", "r²SCAN puts Cu's and Ag's filled d levels too high, so such a compound's gap is typically 0.6 to 1.1 eV too narrow, and can close."], "values": {"formation_energy_eV_per_atom": -0.584, "energy_above_hull_meV_per_atom": 4, "cohesive_energy_eV_per_atom": 3.38, "band_gap_eV": 1.25, "gap_is_direct": true, "least_direct_gap_eV": 1.25, "density_g_per_cm3": 5.19, "volume_Å3_per_atom": 23.09, "magnetic_order": "none", "dimensions_of_bonding": 3, "is_polar": false, "nearest_neighbours_Å": {"Ga–S": 2.3, "Ga–Se": 2.41, "Ag–S": 2.55}, "neighbours": {"Ag": "2 S at 2.55 Å and 2 Se at 2.67 Å [AgS₂Se₂ tetrahedron, angles 102 to 127°]", "Ga": "2 S at 2.30 Å and 2 Se at 2.41 Å [GaS₂Se₂ tetrahedron]", "Se": "2 Ga at 2.41 Å (114° apart) and 2 Ag at 2.67 Å", "S": "2 Ga at 2.30 Å (116° apart) and 2 Ag at 2.55 Å"}, "shortest_distances_of_other_pairs_Å": {"Ag–Ag": 3.66, "Ag–Ga": 3.86, "Ga–Ga": 3.9}, "lowest_mixture_of_other_formulas": [{"formula": "AgGaS2", "space_group": "I-42d", "share_of_atoms": 0.5, "formation_energy_eV_per_atom": -0.634, "structure_is_from": "the Materials Project"}, {"formula": "AgGaSe2", "space_group": "I-42d", "share_of_atoms": 0.5, "formation_energy_eV_per_atom": -0.542, "structure_is_from": "the Materials Project"}], "energy_above_that_mixture_meV_per_atom": 4}, "measured": ["Measured on AgGaSSe (alloy, I-42d): band gap 2.33 eV (nanostructure, UV-vis absorption edge extrapolation)."], "structure": {"cell": {"a": 5.767, "b": 5.989, "c": 10.694}, "sites": [["Ag", "4c", 0, 0.25, 0.1056], ["Ga", "4c", 0, 0.25, 0.6229], ["Se", "4a", 0.2736, 0, 0.25], ["S", "4b", 0.25, 0.5467, 0]], "relaxed_in": "r²SCAN", "before_relaxation": {"source": "a calculated one from the Open Quantum Materials Database", "space_group": "I2_12_12_1", "cell": {"a": 5.849, "b": 5.987, "c": 10.863}, "sites": [["Ag", "4c", 0, 0.25, 0.1103], ["Ga", "4c", 0, 0.25, 0.6212], ["Se", "4a", 0.2734, 0, 0.25], ["S", "4b", 0.25, 0.542, 0]]}}, "notes_on_the_results": {"notes": ["Through its 2 Se and 2 S, Ag shares corners with 4 Ag (Ag–S/Se–Ag 92 to 107°) and 8 Ga. Through its 2 Se and 2 S, Ga shares corners with 8 Ag and 4 Ga (Ga–S/Se–Ga 114 to 116°).", "An estimate puts this formula's other structure higher. It rests on a stored DFT result in the DFT code's r²SCAN+rVV10, shifted by a fit to the scale of the DFT code's r²SCAN. Only the shift depends on a structure that a learned potential relaxed. The nearest is in space group Cc, and is estimated to lie about 5 meV per atom higher.", "No moments survive from a start with parallel spins.", "The band gap is direct, at Γ."]}, "run_times": {"relaxation_and_ground_state": ["The learned potential PET-MAD, first guess at the structure, which DFT may not use (8 atoms): 12 s on 4 vCPUs (AMD EPYC).", "r²SCAN single point, 2 runs (8 atoms): 12 s (240 k-points) and 16 s (72 k-points, spin-polarised) on 4 vCPUs (AMD EPYC).", "r²SCAN relaxation (8 atoms, 72 k-points, 5 steps): 14 s on 4 vCPUs (AMD EPYC).", "r²SCAN single point with band energies, 2 runs (8 atoms, 72 k-points): 7 s (bands at 4 k-points) and 14 s (bands at 76 k-points) on 4 vCPUs (AMD EPYC).", "Together these used 5.0 vCPU-minutes."]}}